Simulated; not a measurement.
{"formula": "CdCr2S4", "space_group": "Fd-3m", "property": "the band gap in LAK, TASK, mTASK or HLE17, semilocal stand-ins for a hybrid", "method": {"name": "a meta-GGA made for gaps, starting from the crystal as relaxed in r²SCAN", "program": "VASP 6.6.1", "settings": {"functional": "LAK"}, "run_in": "LAK", "in_general": "Each meta-GGA is self-consistent on the ground state's structure and magnetic order, without spin–orbit coupling. In our tests against measured gaps, mean errors for s–p semiconductors and wide-gap insulators were: TASK +0.1 and −0.5 eV, mTASK +0.4 and +0.5, LAK −0.2 and −2.4, HLE17 −0.3 and −1.7, and r²SCAN −0.6 and −2.5. All were low for oxides with empty d shells, and TASK averaged −0.7 in oxides and fluorides. VASP gives the levels, and our own scripts find the band edges. Any check in GPAW calls Libxc through a wrapper of our own for LAK and HLE17, and makes some of its PAW files afresh."}, "structure": {"origin_choice": 2, "cell": {"a": 10.284}, "sites": [["Cd", "8a", 0.125, 0.125, 0.125], ["Cr", "16d", 0.5, 0.5, 0.5], ["S", "32e", 0.2652, 0.2652, 0.2652]], "relaxed_in": "r²SCAN", "starting_structure": "a measured one from the Crystallography Open Database"}, "values": {"band_gap_in_LAK_in_eV": 1.66, "excess_of_the_least_direct_gap_over_the_band_gap_in_LAK_in_eV": 0.08}, "notes_on_the_results": {"notes": ["Band gap in LAK, by VASP, on the structure and in the magnetic order that r²SCAN gave: 1.66 eV, from the top of the valence bands at a point near k = (0.33, 0.11, 0) in the majority spin to the bottom of the conduction bands at Γ in the other. At their nearest, the two edges' k-points lie 0.21 Å⁻¹ apart. The least direct gap within one spin is 1.74 eV, at Γ. Here k is in the reciprocal axes of the conventional cell.", "Band gap in r²SCAN itself, by our DFT code in the ground state: 1.31 eV, from the top of the valence bands at a point near k = (0.33, 0.33, 0) in the majority spin to the bottom of the conduction bands at Γ in the other.", "Moments within atomic spheres in LAK: Cr 2.80 μB (r²SCAN has 2.81)."]}, "run_times": {"this_calculation": ["VASP, LAK ground state and band-edge search, including its r²SCAN start (14 atoms, 4×4×4 k-mesh, spin-polarised): 17 min on 16 vCPUs (Intel Xeon)."]}}